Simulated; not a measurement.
{"formula": "Ca2Sn2Se5", "space_group": "Cmc2_1", "property": "relaxed structure and formation energy", "method": {"name": "r²SCAN+rVV10", "program": "dft"}, "notes": ["The values with spin–orbit coupling rest on a further run, with no atom moved. All the others leave it out.", "The hull is built from a list of measured and predicted phases of these elements, in the same method. Most of those were relaxed by a learned potential and then loosely by DFT, which in a few left the potential's cell as it was.", "A label such as Ca1 counts that element's sites, in the structure's order.", "The formation energy is relative to fcc Ca, grey Sn and trigonal Se.", "Our list of phases has no other structure of this formula, so none was compared."], "caution": "Some of these results are doubtful; see the notes after them.", "values": {"formation_energy_eV_per_atom": -1.197, "energy_above_hull_meV_per_atom": 96, "cohesive_energy_eV_per_atom": 3.96, "band_gap_eV": 0.13, "gap_is_direct": false, "least_direct_gap_eV": 0.58, "density_g_per_cm3": 4.85, "volume_Å3_per_atom": 27.08, "magnetic_order": "none", "formation_energy_with_spin_orbit_eV_per_atom": -1.193, "band_gap_with_spin_orbit_eV": 0.13, "least_direct_gap_with_spin_orbit_eV": 0.57, "dimensions_of_bonding": 3, "is_polar": true, "nearest_neighbours_Å": {"Sn–Se": 2.49, "Ca–Se": 2.96}, "neighbours": {"Ca1": "8 Se (6 at 2.96 to 3.29 and 2 at 3.72 Å)", "Ca2": "7 Se (6 at 3.02 to 3.06 and 1 at 3.75 Å) [1 more Se at 4.06 Å]", "Sn1": "6 Se (3 at 2.74 to 2.82 and 3 at 3.30 to 3.45 Å)", "Sn2": "4 Se (1 at 2.49, 1 at 2.52 and 2 at 2.60 Å) [SnSe₄ tetrahedron, angles 98 to 115°]", "Se1": "3 Sn (2 at 2.60 and 1 at 3.45 Å, the nearest two 102° apart) and 1 Ca at 3.29 Å", "Se2": "2 Sn at 2.82 Å and 3 Ca (1 at 3.02 and 2 at 3.06 Å)", "Se3": "3 Sn (1 at 2.52 and 2 at 3.30 Å) and 3 Ca (2 at 3.03 and 1 at 3.75 Å)", "Se4": "1 Sn at 2.74 Å and 4 Ca (2 at 2.96 and 2 at 3.02 Å)", "Se5": "1 Sn at 2.49 Å and 4 Ca (2 at 3.03 and 2 at 3.72 Å)"}, "shortest_distances_of_other_pairs_Å": {"Sn–Sn": 3.93, "Ca–Sn": 3.94}, "lowest_mixture_of_other_formulas": [{"formula": "CaSe", "space_group": "Fm-3m", "share_of_atoms": 0.444, "formation_energy_eV_per_atom": -2.337, "structure_is_from": "the Materials Project"}, {"formula": "SnSe2", "space_group": "P-3m1", "share_of_atoms": 0.333, "formation_energy_eV_per_atom": -0.443, "structure_is_from": "the Materials Project"}, {"formula": "SnSe", "space_group": "Pnma", "share_of_atoms": 0.222, "formation_energy_eV_per_atom": -0.478, "structure_is_from": "the Materials Project"}], "energy_above_that_mixture_meV_per_atom": 96}, "structure": {"cell": {"a": 4.035, "b": 19.067, "c": 12.669}, "sites": [["Ca", "4a", 0, 0.1253, 0], ["Ca", "4a", 0, 0.1376, 0.3435], ["Sn", "4a", 0, 0.2086, 0.6357], ["Sn", "4a", 0, 0.4529, 0.2449], ["Se", "4a", 0, 0.0281, 0.6182], ["Se", "4a", 0, 0.2833, 0.9807], ["Se", "4a", 0, 0.334, 0.3321], ["Se", "4a", 0, 0.3507, 0.6672], ["Se", "4a", 0, 0.4732, 0.9068]], "relaxed_in": "r²SCAN+rVV10", "before_relaxation": {"source": "a calculated one from the Open Quantum Materials Database", "space_group": "Cmc2_1", "cell": {"a": 4.079, "b": 19.594, "c": 12.694}, "sites": [["Ca", "4a", 0, 0.1322, 0], ["Ca", "4a", 0, 0.1377, 0.3405], ["Sn", "4a", 0, 0.2061, 0.6343], ["Sn", "4a", 0, 0.4562, 0.2427], ["Se", "4a", 0, 0.0272, 0.6129], ["Se", "4a", 0, 0.2836, 0.9765], ["Se", "4a", 0, 0.3381, 0.3293], ["Se", "4a", 0, 0.3467, 0.6653], ["Se", "4a", 0, 0.4683, 0.9033]]}}, "notes_on_the_results": {"notes": ["DFT reaches this structure both by itself and after a learned potential has taken the relaxation's first steps. No distortion of lower symmetry was looked for, except any that an order of spins or orbitals brings, so the crystal may be unstable against one.", "With a gap as narrow as this crystal's, r²SCAN+rVV10 can put the wrong valley lowest, as it does in Ge.", "Through its 8 Se, Ca1 shares faces with 2 Ca, edges with 4 Ca and 5 Sn, and corners with 4 Ca and 5 Sn. Through its 7 Se, Ca2 shares faces with 2 Ca, edges with 4 Ca and 3 Sn, and corners with 4 Ca and 5 Sn. Through its 6 Se, Sn1 shares edges with 6 Ca and 4 Sn, and corners with 5 Ca. Through its 4 Se, Sn2 shares edges with 2 Ca and 2 Sn, and corners with 5 Ca and 2 Sn (Sn–Se–Sn 102°).", "No moments survive from a start with parallel spins.", "The band gap is indirect, from a point near k = (0.18, 1, 0) to Γ. The least direct gap lies at Γ. Here k is in the reciprocal axes of the conventional cell.", "In r²SCAN+rVV10, a gap as narrow as this crystal's is often half the real one, or less."], "on_the_method": {"known_error": "On compounds with a large volume per atom in our tests, it missed measured formation enthalpies by 0.06 eV per atom and volumes by 1.7% on average. Its competing phases and elements may have used any of our builds. Put on one zero, their energies agreed within 0.13 meV per atom in nine of ten, but about one magnetic run in fifty ended in another state."}}, "run_times": {"relaxation_and_ground_state": ["The learned potential PET-MAD, first guess at the structure, which DFT may not use (18 atoms): 19 s on 4 vCPUs (AMD EPYC).", "r²SCAN+rVV10 single point, 5 runs (18 atoms): from 33 s (24 k-points, light settings) to 74 s (20 k-points, spin-polarised) on 4 vCPUs (Intel Xeon), summing to 4.8 min.", "r²SCAN+rVV10 single point (18 atoms, 80 k-points): 9 s on 16 vCPUs (AMD EPYC).", "r²SCAN+rVV10 relaxation, 2 runs (18 atoms): 13 s (20 k-points, 8 steps) and 27 s (40 k-points, 11 steps) on 16 vCPUs (AMD EPYC).", "r²SCAN+rVV10 single point with band energies, 2 runs (18 atoms, 80 k-points): 22 s (bands at 69 k-points) and 22 s (bands at 11 k-points) on 16 vCPUs.", "r²SCAN+rVV10+SOC single point with band energies (18 atoms, 24 k-points, bands at 11 k-points): 34 s on 16 vCPUs (AMD EPYC).", "Together these used 54 vCPU-minutes."]}}